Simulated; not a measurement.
{"formula": "LuVF6", "space_group": "C2/m", "property": "refractive index and optical absorption", "method": {"name": "r²SCAN+U by independent particles, moved to HSE06's gap, without excitons, local fields, phonons or spin–orbit coupling", "program": "dft", "known_error": "We have no test on magnets, and in our tests on 54 other crystals with direct gaps over 1.2 eV, it missed the refractive index measured below the gap by 3% on average."}, "notes": ["Spin–orbit coupling, which is left out, may change the gap and this spectrum.", "r²SCAN puts lutetium's filled 4f level too high, so it may form the valence top here or mix into it, where a real crystal's doesn't.", "The onsets share the error of HSE06's gap. In our tests on 44 magnetic insulators of 3d metals, HSE06 missed the measured gap, mostly an edge of absorption, by 0.7 eV on average, and was usually too wide.", "Coordinates of k are in the reciprocal axes of the conventional cell.", "The remaining notes are on the crystal's structure and ground state.", "In our tests on five chlorides and bromides, the gap in r²SCAN with a U was up to 1.5 eV too narrow. We have tested no fluoride, whose gap may be several eV too narrow.", "r²SCAN+U can choose the wrong magnetic order, or give one to a crystal that really has none."], "caution": "Some of these results are doubtful; see the notes after them.", "values": {"refractive_index_at_long_wavelengths": 1.45, "electronic_permittivity": 2.1, "refractive_index_at_589_nm": 1.46, "birefringence_at_long_wavelengths": 0.005, "birefringence_at_589_nm": 0.006, "abbe_number": 66, "onset_of_direct_absorption_at_1_per_μm_eV": 3.77, "onset_above_band_gap_eV": 0.21, "onset_of_direct_absorption_at_10_per_μm_eV": 7.66, "direct_absorption_at_589_nm_per_μm": 0, "efficiency_of_an_ideal_solar_cell_0.5_μm_thick_by_direct_absorption_percent": 0.3}, "structure": {"cell": {"a": 9.748, "b": 5.762, "c": 5.627, "beta": 125.08}, "sites": [["Lu", "2a", 0, 0, 0], ["V", "2d", 0, 0.5, 0.5], ["F", "4i", 0.262, 0, 0.3347], ["F", "8j", 0.0365, 0.2617, 0.7743]], "relaxed_in": "r²SCAN+U (U = 1 eV on V)", "starting_structure": "a calculated one from the Alexandria database"}, "ground_state": {"method": "r²SCAN+U", "program": "dft", "energy_above_hull_meV_per_atom": 39, "magnetic_order": "ferromagnetic", "kind_of_order_is_decided_in_this_method": false}, "notes_on_the_results": {"notes": ["Every transition is moved up by 1.83 eV, which makes the least direct gap 3.64 eV, as in HSE06. The band gap in HSE06 is 3.55 eV, and without phonons nothing is absorbed between the two.", "The transition across r²SCAN+U's least direct gap, at the zone-boundary point k = (1, 0, 0), is forbidden or nearly so: its Kane energy 2|p|²/m is under 0.01 eV. No transition at that point up to 3.0 eV higher has a mean Kane energy of 1 eV.", "The polarisations' onsets lie close together: their spread, from where one reaches 1 per μm to where all do, is 0.02 eV.", "Up to 11 eV, the mean ε₂, smoothed by 0.1 eV, has 5 peaks, of which the lowest in energy and the most prominent are 0.18 at 6.5 eV, 0.77 at 7.9 eV, 1.4 at 8.7 eV and 1.5 at 10.3 eV.", "The shift exceeds the gap that it corrects, so the strength of the absorption near the edge is uncertain. Where that absorption is strong, the index is uncertain too, even at long wavelengths. In a magnet one shift for all transitions is crude, and those within an ion's own shell, which colour many such crystals, are missing.", "The remaining notes are on the crystal's structure and ground state.", "The magnetic order is undecided, since the lowest states are too close to rank with confidence.", "The gap depends on the order: in r²SCAN+U and on the same k-points, another state, with opposed spins and no net moment, has a gap that is 0.09 eV wider."]}, "run_times": {"this_property": ["HSE06 single point with band energies (8 atoms, 60 k-points, bands at 4 k-points, spin-polarised): 30 s on 16 vCPUs (AMD EPYC).", "r²SCAN+U single point with independent-particle optics (8 atoms, 300 k-points, 150-point k-mesh for the optics, 79 bands, k·p interpolation between the k-points, spin-polarised): 44 s on 16 vCPUs (Intel Xeon).", "r²SCAN+U single point with independent-particle optics (8 atoms, 300 k-points, 1 k-point for the optics, 23 empty bands, spin-polarised): 30 s on 16 vCPUs (Intel Xeon).", "Together these used 28 vCPU-minutes."]}}